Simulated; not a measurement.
{"formula": "K4Pa3ZrTe8", "space_group": "R-3m", "property": "magnetic ground state among collinear orders", "method": {"name": "r²SCAN+rVV10", "program": "dft", "known_error": "On compounds of Ce, Yb and the actinides in our tests, it told rightly whether a magnet has a net moment or is an antiferromagnet in 29 of 41, and gave moments to 30 of 43 that have no magnetic order. Its competing phases and elements may have used any of our builds. Put on one zero, their energies agreed within 0.13 meV per atom in nine of ten, but about one magnetic run in fifty ended in another state."}, "notes": ["The moments are spins alone, and a site's is that within a sphere whose radius is about 0.4 of its atom's shortest bond.", "A label such as Te1 counts that element's sites, in the structure's order.", "The values with spin–orbit coupling rest on a further run, with no atom moved and the spins started along c. All the others leave it out.", "Few compounds of Pa have been made, so a missing competing phase is likelier than usual.", "A partly filled 5f shell has several states in r²SCAN, and a calculation can end in one that is up to 0.1 eV per atom above the lowest, with another gap and another ranking of the magnetic orders. In our tests, r²SCAN's volumes for metals with moments on uranium, plutonium or americium ran from 6% too small to 15% too large.", "DFT can miss strong correlation in the 5f bands of protactinium, so the real states at the Fermi level may be quite different.", "r²SCAN+rVV10 can give a metal moments that are too large, or that the real one lacks, and can choose the wrong order."], "caution": "Some of these results are doubtful; see the notes after them.", "structure": {"cell": {"a": 8.716, "c": 25.032}, "sites": [["K", "3a", 0, 0, 0], ["K", "9e", 0.5, 0, 0], ["Pa", "9d", 0.5, 0, 0.5], ["Zr", "3b", 0, 0, 0.5], ["Te", "6c", 0, 0, 0.2408], ["Te", "18h", 0.1611, 0.8389, 0.5716]], "relaxed_in": "r²SCAN+rVV10", "starting_structure": "a calculated one from the Alexandria database"}, "values": {"magnetic_order": "antiferromagnetic", "kind_of_order_is_decided_in_this_method": false, "net_moment_μB_per_formula_unit": 0.0, "site_moments_μB": {"Pa": [1.45, -1.45], "Zr": [0.83, -0.83], "Te1": [0.04, -0.04], "Te2": [0.03, -0.03]}, "with_spin_orbit": {"sizes_of_spin_moments_μB": {"Pa": 1.34, "Zr": 0.84}}, "without_it_on_the_same_k_points": {"sizes_of_spin_moments_μB": {"Pa": 1.45, "Zr": 0.83}}, "list_of_orders": [{"order": "the ground state's order (spins opposed in none of the Pa–Pa pairs at 4.36 Å, none of the Pa–Zr pairs at 4.36 Å and all of the Pa–Pa pairs at 8.72 Å)", "energy_meV_per_magnetic_atom": -2.3}, {"order": "parallel spins", "energy_meV_per_magnetic_atom": 0}, {"order": "spins opposed in 1/3 of the Pa–Pa pairs at 4.36 Å, 1/3 of the Pa–Zr pairs at 4.36 Å and 2/3 of the Pa–Pa pairs at 8.72 Å", "energy_meV_per_magnetic_atom": 57}]}, "ground_state": {"method": "r²SCAN+rVV10", "program": "dft", "energy_above_hull_meV_per_atom": 38}, "notes_on_the_results": {"notes": ["By their coarse meshes of k-points, the list's energies can be several meV off.", "The moments on protactinium are the spins alone, without the orbital moment, which opposes the spin and is usually as large or larger. The real moments on protactinium, and their order, may be quite different, and in many such metals they vanish.", "The magnetic order is undecided, since the lowest states are too close to rank with confidence. One of them has a net moment of 7.0 μB per formula unit, and the values are for another. Spins are parallel out to 7.55 Å, and opposed in all of the Pa–Zr pairs at 8.72 Å and in 2/5 of the Pa–Pa pairs at 8.72 Å. The spins form alternating (001) layers, 8.3 Å apart.", "This is the lowest state found from 13 collinear starts. The list's distances and energies, per Pa or Zr atom, are from rougher runs with fewer k-points, on the structure relaxed from parallel spins. With the full k-points, and relaxed only where that promised a gain, this state lies 2.7 meV per Pa or Zr atom below parallel spins. Relaxing this order promised next to no gain, so its structure is the one to which the parallel start relaxed. The list leaves out further states, from +58 up.", "The Zr ions lie on a symmetry axis and, by a rough count from the net moment, may have their d level partly filled. Uniform strains that split it led to no clearly lower state, but no run started from a Jahn–Teller distortion that alternates from ion to ion. So r²SCAN+rVV10 could have missed a gap that needs such a distortion, or an order of the orbitals or charges."]}}